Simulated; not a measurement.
{"step": "CHCHCCCHCHCC* → CCCHCHCC* + C2H2*", "face": "IrAl(110)", "about": "Part of a network of reactions for the thermal atomic layer deposition of IrAl on itself. The slab was cut from the crystal at rev-vdW-DF2's lattice (a = 3.006 Å), and is 6.5 Å thick, with its lowest 50% of atoms held and Al and Ir outermost. In rev-vdW-DF2 it had the lowest surface energy, by only 1 to 3%, of 8 endings of 5 low-index faces that aren't polar, each in its smallest cell, at chemical potentials midway between those of the film's equilibria with its two neighbouring solids. In rev-vdW-DF2's tests of this slab with Cl, CO and an adatom, a finer k-mesh than the energies' moved an energy of adsorption by up to 0.04 eV (2.2%), a wider cell (where the site was the same) by 0.02 eV (1.0%), and more held layers by 0.08 eV (4.1%), where the percentages are of those energies' mean size.", "method": "Plane-wave PAW DFT in our DFT code. rev-vdW-DF2 made the structures and vibrations, from starts that learned potentials proposed, and r²SCAN+rVV10, optB88-vdW and RPBE are single points on those structures. optB88-vdW is close kin to rev-vdW-DF2, so their agreement shows little, and RPBE has no dispersion, so it binds large fragments too weakly. A star marks what is adsorbed. Each fragment is alone in its cell on a clean face, where a film that grows is crowded and rough. Energies are electronic, with no zero-point energy unless they say so. The slab is Al32Ir32, with its lowest 32 atoms held, in a cell of 1.02 nm² by 22.5 Å, with a dipole correction. Its k-mesh is 2×2 shifted for structures and 3×3 for energies, which are extrapolated from a Gaussian smearing of 0.2 eV. Each energy had a search for lower electronic states. rev-vdW-DF2's also tested for a magnet, and the other methods have spin only where it found one. Wavenumbers are with the slab held still, so by the reduced mass the stretch of a bond to one of its atoms is too low, by up to about half where that atom is much the lighter. Reactants and products are each at their lowest found, and apart, from runs that aren't among those timed here. Atoms count as bonded within 1.22 times the sum of their covalent radii plus 0.1 Å, and hollows of different stacking aren't told apart.", "search": "The learned potential PET-MAD began 18 scans and 40 guesses with the bonds half made, and refined the lowest, which it also tried at 24 other places. Another learned potential climbed from 32 copies of the lowest tops. DFT tried 1 of the lowest paths, and a lower one may exist. Moves between sites and conformers are taken to be faster than the step. One calculator jumped between all these structures, which is the likely cause of any warning on its trajectory's energy.", "known_errors": ["Against 15 barriers of small molecules on Ru, Rh, Ir and NiAl, derived from measurements (three are those of functionals that match molecular beams, one of them RPBE), the mean absolute error was 0.41 eV (46% of the mean size) in rev-vdW-DF2, 0.50 (55%) in r²SCAN+rVV10, 0.35 (39%) in optB88-vdW and 0.16 (18%) in RPBE. On average rev-vdW-DF2 put the 7 from the gas 0.56 eV (77%) too low, the 5 splittings on the surface 0.29 eV (31%) too low and the 3 recombinations 0.28 eV (22%) too high. In rev-vdW-DF2, 29 differences between them of over 0.2 eV (0.87 on average) were 58% off, and 86% had the right sign. So rev-vdW-DF2 missed our pass mark (0.2 eV and 25%, with differences under 50% off and 85% right in sign). RPBE met it. Trends between faces are barely tested. No measured case had a halogen, a precursor or a large ligand, or was on Mo or a silicide.", "A random 162 steps were searched again on PET-MAD alone, about three times as hard and from another seed. In rev-vdW-DF2 its top was over 0.1 eV lower (about 14% of a typical barrier) in 24, and that much higher in 11. Only 10 of the lower ones were converged saddles that lead to the products, and those were at most 0.5 eV lower.", "As a test of the program alone, VASP made r²SCAN+rVV10 single points on the same structures for 1099 steps of smaller fragments without spin. Its barriers differed from our DFT code's by a mean 0.004 eV (0.6% of their mean size), and by at most 0.03."], "outcome": "The top is a saddle that was converged on DFT's forces, with a negative curvature along its mode. DFT relaxations from its two sides gave the structures before and after it. Those could stop at 0.05 eV/Å, so either may be a shelf and no true minimum.", "top_above_the_reactants_eV": {"rev-vdW-DF2": 1.46, "r²SCAN+rVV10": 1.46, "optB88-vdW": 1.53, "RPBE": 1.46, "range": "0.07 eV, 5% of their mean size (0.07 eV without RPBE)"}, "reaction_energy_eV": {"rev-vdW-DF2": 0.04, "r²SCAN+rVV10": -0.19, "optB88-vdW": 0.12, "RPBE": 0.05, "range": "0.31 eV, of values near zero (0.31 eV without RPBE)", "signs": "differ"}, "rates": {"about": "By transition-state theory, at kT/h over the highest in free energy of the top and the two sides, with no tunnelling, diffusion or count of equivalent paths. Where two fragments meet, a constant is per site, and is to be multiplied by both coverages. The adsorbate's atoms vibrate harmonically on a rigid slab, with imaginary modes and those under 50 cm⁻¹ raised to that, which understates the entropy of what is loosely bound.", "°C": [200, 300, 400], "forward": {"rev-vdW-DF2_zero_point_change_to_the_top_eV": -0.09, "rev-vdW-DF2_prefactor_over_the_top_at_300_°C_per_s": "8.9e+12", "log10_rate_constant_per_s": {"rev-vdW-DF2": [-1.7, 0.9, 2.8], "r²SCAN+rVV10": [-1.7, 0.9, 2.7], "optB88-vdW": [-2.5, 0.3, 2.2], "RPBE": [-1.7, 0.9, 2.7], "range": [0.8, 0.6, 0.6], "range_without_RPBE": [0.8, 0.6, 0.6]}}, "backward": {"rev-vdW-DF2_zero_point_change_to_the_top_eV": -0.04, "rev-vdW-DF2_prefactor_over_the_top_at_300_°C_per_s": "9.7e+12", "log10_rate_constant_per_s": {"rev-vdW-DF2": [-1.8, 0.9, 2.7], "r²SCAN+rVV10": [-4.2, -1.2, 1.0], "optB88-vdW": [-1.6, 1.0, 2.8], "RPBE": [-1.6, 1.0, 2.8], "range": [2.6, 2.2, 1.8], "range_without_RPBE": [2.6, 2.2, 1.8]}}}, "in_rev-vdW-DF2": {"apart": {"CHCHCCCHCHCC*": "C to 2 Al and 1 Ir (×3); C to 1 Al and 1 Ir; C to 1 Ir", "C2H2*": "C to 2 Al and 1 Ir (×2)", "CCCHCHCC*": "C to 2 Al and 1 Ir (×4)"}, "along_the_path": {"before": {"eV_against_the_top_on_the_structures_mesh": -1.39, "parting_C8–C9_Å": 1.44, "bonded": "C to 2 Al and 1 Ir (×4); C to 1 Ir; C to 1 Al and 2 Ir"}, "top": {"eV_against_the_top_on_the_structures_mesh": 0.0, "parting_C8–C9_Å": 2.12, "bonded": "C to 2 Al and 1 Ir (×4); C to 1 Al and 1 Ir (×2)"}, "after": {"eV_against_the_top_on_the_structures_mesh": -0.36, "parting_C8–C9_Å": 2.83, "bonded": "C to 2 Al and 1 Ir (×4); C to 1 Al and 1 Ir (×2)"}}, "at_the_top": {"bonds_to_the_slab_Å": {"C1–Ir(s)": [1.92], "C1–Al(s)": [2.22, 2.23], "C2–Ir(s)": [2.15], "C2–Al(s)": [2.37, 2.43], "C7–Ir(s)": [2.2], "C7–Al(s)": [2.34, 2.46], "C8–Ir(s)": [1.99], "C8–Al(s)": [2.24, 2.31], "C9–Ir(s)": [2.15], "C9–Al(s)": [2.5], "C11–Ir(s)": [2.05], "C11–Al(s)": [2.43]}, "own_bonds_Å": {"C1–C2": 1.37, "C2–C3": 1.45, "C3–C5": 1.36, "C5–C7": 1.45, "C7–C8": 1.36, "C9–C11": 1.38}, "bader_charge_e": -2.54, "bader_charges_e": {"C1": -0.74, "C2": -0.39, "C3": 0.02, "C5": 0.02, "C7": -0.39, "C8": -0.64, "C9": -0.28, "C11": -0.33}, "work_function_eV": {"clean": 5.22, "with_it": 4.29}, "d_band_centre_of_the_bonded_atoms_when_clean_eV": -1.69, "largest_move_of_a_slab_atom_Å": 0.23, "wavenumbers_cm-1": "360i 96 183 235 257 295 321 330 354 373 400 426 467 496 541 594 606 699 756 765 831 910 920 1011 1011 1149 1151 1257 1318 1378 1431 1508 2976 3061 3070 3079", "structure_Å": "C1 0.00 0.00 1.17; C2 -1.11 0.75 1.46; C3 -1.73 1.10 2.73; H4 -1.28 0.74 3.65; C5 -2.87 1.85 2.75; H6 -3.35 2.11 3.70; C7 -3.46 2.34 1.52; C8 -4.54 3.13 1.28; C9 -6.55 3.61 1.77; H10 -6.43 4.26 2.65; C11 -7.40 2.53 1.66; H12 -8.00 2.20 2.53; Al(s) 0.43 1.76 -0.13; Al(s) -1.53 -0.99 -0.08; Ir(s) 1.16 -0.81 -0.12; Ir(s) -2.24 1.60 -0.16; Al(s) -2.97 4.15 -0.07; Al(s) -4.85 1.40 -0.11; Ir(s) -5.65 3.99 -0.14; Al(s) -8.32 4.13 0.09; Ir(s) -7.37 1.65 -0.19"}}, "run_times": ["a search for a fragment's poses with the learned potential PET-MAD (76 atoms): 504 s on 16 vCPUs (AMD EPYC).", "a search for a step's saddles with the learned potential PET-MAD (76 atoms): 1,986 s on 16 vCPUs (Intel Xeon).", "rev-vdW-DF2 search for a saddle and its ends in our DFT code, with the learned potential PET-MAD choosing the steps (76 atoms): 553 s on 16 vCPUs (Intel Xeon).", "rev-vdW-DF2 relaxation of a slab in our DFT code (64 atoms): 18 s on 16 vCPUs (AMD EPYC).", "rev-vdW-DF2 single point on a slab in our DFT code, with a search for lower electronic states, 3 runs (64 to 76 atoms): 18 to 212 s each on 16 vCPUs (AMD EPYC, Intel Xeon).", "r²SCAN+rVV10 single point on a slab in our DFT code, with a search for lower electronic states, 2 runs (64 to 76 atoms): 67 to 303 s each on 16 vCPUs (AMD EPYC, Intel Xeon).", "optB88-vdW single point on a slab in our DFT code, with a search for lower electronic states, 2 runs (64 to 76 atoms): 24 to 72 s each on 16 vCPUs (AMD EPYC, Intel Xeon).", "RPBE single point on a slab in our DFT code, with a search for lower electronic states, 2 runs (64 to 76 atoms): 18 to 36 s each on 16 vCPUs (AMD EPYC, Intel Xeon).", "searches for saddles and their ends with a learned potential, and not DFT (76 atoms): 26 s on one shared H100.", "rev-vdW-DF2 force constants of an adsorbate by finite differences in our DFT code, 2 runs (76 atoms): 788 to 1,362 s each on 16 vCPUs (Intel Xeon)."]}